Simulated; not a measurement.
{"material": "amorphous SiO₂/largely crystalline HfO₂ with an oxide layer of 50% Pa and 50% Ti, at 3.6×10¹⁴ cations/cm²", "family": "thinner and thicker dipole layers between amorphous silica and largely crystalline hafnia", "design": {"dopant": "Pa", "codopant": "Ti", "share": 50, "cations": 4}, "added_cations_1e14_per_cm2": {"Pa": 1.81, "Ti": 1.81}, "method": "Learned potentials made this structure. NEP89 quenched the two films, and PET-MAD relaxed them, and then, with every mass set to 25 u, melted the middle of the stack at 5000 K, held it at 3200 K for 4.5 ps, cooled it to 1400 K in 9 ps and then to 100 K, and relaxed it. r²SCAN at 500 eV (PAW, Γ point, dipole correction) then relaxed it for up to 12 steps, towards 0.12 eV/Å. Atoms tagged 0 stayed where the potentials put them, and those tagged 2 moved as one body. The undoped stacks' and crystalline oxides' values were calculated beforehand in the DFT code, with the same PAW files. A threshold shift is the vacuum step of a blank, which is the same stack with a layer of HfO₂, less this stack's. The blank's layer has as many cations as this one. What HSE06 adds to the blank is taken from a blank with eight. No cell was tested for whether bonds still join the silica to the hafnia.", "check_against_measurements": "At this dose the method failed its check. With La, Al and Y, mean shifts from the blank were 0.165 V off, where predicting no shift gives 0.166, though the three came out in the measured order. From the stack with no layer, which wasn't the check's zero, they were 0.05 V off. The measured values were interpolated or scaled from other doses, and the other elements and quantities are unchecked at this one. No measured shift was compared for Pa. Measured with Ti alone, in other stacks: about +0.25 V for 1 nm of its oxide (Maeng et al., Applied Physics Letters 96, 082905, 2010).", "limits": "There is no silicon channel, gate metal or fixed charge, and the layer was put at the interface by hand. The potentials have no explicit long-range electrostatics. PET-MAD's energies favour large dipoles more than r²SCAN's do, so it probably exaggerates differences between layers. The slab's free faces can set its gap. The melt's height is fixed by an assumed volume for each oxide, which the added thickness mostly repeats.", "note": "This is one small glass. Its step scatters from glass to glass by 0.6 to 1.2 V, depending on the layer, so only the mean of many is a prediction. A state's shares are as the DFT code divides it among the atoms, and another division would give other shares.", "zero_of_the_shifts": "The blank only adds HfO₂ to HfO₂, which should shift nothing, yet its vacuum step lies 0.21 ± 0.05 V from that of the stack with no layer, for an unknown cause. So the zero of these shifts is unsure by about that much, and those from the blank were mostly more negative than the measured ones. This layer's mean shift is negative from the blank and positive from the stack with no layer, so the calculation doesn't show which way it moves a threshold.", "threshold_shift_of_all_cells_V": {"mean": -0.113, "standard_error": 0.058, "cells": 128, "mean_from_the_stack_with_no_layer": 0.1}, "r2SCAN": {"vacuum_step_hafnia_less_silica_eV": -1.897, "slab_gap_eV": 3.06, "highest_filled_state_shares": {"Si": 0.04, "O": 0.95, "Hf": 0.0, "Ti": 0.01, "Pa": 0.0}, "lowest_empty_state_shares": {"Si": 0.0, "O": 0.1, "Hf": 0.01, "Ti": 0.04, "Pa": 0.84}, "threshold_shift_V": 0.295, "largest_force_left_eV_per_angstrom": 0.075, "dopants": {"Pa": {"effective_coordination_number": 4.51, "oxygen_bond_angstrom": 2.114, "share_of_its_oxygens_on_Si": 0.2, "share_of_its_oxygens_on_Hf": 0.9}, "Ti": {"effective_coordination_number": 4.49, "oxygen_bond_angstrom": 1.876, "share_of_its_oxygens_on_Si": 0.8, "share_of_its_oxygens_on_Hf": 0.3}}, "Si_O_Si_bridges": 41, "oxygens_on_one_Si": 14, "O_O_bonds": 0}, "structure_from_the_learned_potentials": {"cell_angstrom": [10.5, 10.5, 28.0], "elements": "Si Si O O Si O O Si O Si Si Si O O O O Si Si O O O O Si O O O O O Si O Si O O O O O Si O Si O Si O O O O O O O O O Si O Si Si Si Si O Si O O O O O Si Si O O O O O O Si O O O O O O Hf O O O O O Hf O O Hf O Hf O O Hf O O O Hf Hf O Hf Hf O O Hf O O O O Hf Hf O Hf Hf Hf O O O O Hf O O O O O O O Hf O Hf Hf O O Hf O O O O Hf Hf Hf O Hf O O Ti O O O Pa Ti O O O O O Pa O", "tags": "1001111011100101110100101010010110101001110001111110100011100001001110101122122121122222211111211212222112122221212111122211111121222121212111221111111111111", "positions_angstrom": [[0.268, 2.534, 13.07], [10.06, 7.42, 6.341], [2.42, 7.739, 7.479], [6.856, 9.705, 13.741], [3.782, 8.991, 15.72], [0.334, 3.3, 9.433], [6.256, 5.366, 10.222], [6.4, 3.985, 6.887], [6.83, 1.101, 11.048], [2.794, 1.533, 11.988], [8.56, 4.457, 13.469], [7.18, 6.887, 6.034], [9.618, 8.591, 7.392], [5.059, 8.698, 12.0], [2.889, 2.609, 8.403], [3.773, 8.07, 9.77], [9.553, 2.651, 10.234], [7.675, 4.944, 9.562], [6.654, 5.325, 5.944], [9.985, 2.085, 11.703], [2.307, 5.9, 5.683], [6.117, 7.909, 5.304], [4.968, 4.98, 11.117], [0.992, 3.598, 6.877], [4.029, 4.194, 10.069], [8.722, 7.001, 5.475], [10.113, 3.895, 13.663], [6.251, 1.048, 8.451], [8.091, 9.01, 7.757], [6.149, 2.242, 16.413], [3.432, 8.661, 8.329], [2.186, 1.003, 10.584], [0.222, 1.409, 14.334], [0.709, 1.144, 8.325], [8.435, 3.803, 10.414], [4.889, 4.062, 7.457], [8.753, 6.891, 11.331], [2.571, 5.163, 8.158], [4.986, 8.916, 5.929], [2.342, 8.101, 11.877], [1.607, 0.177, 9.322], [0.376, 9.407, 12.862], [0.806, 8.001, 5.437], [0.138, 6.085, 7.102], [6.625, 2.439, 6.306], [5.686, 1.797, 14.028], [8.798, 1.481, 9.403], [8.538, 6.304, 9.81], [0.831, 9.446, 10.077], [10.283, 7.425, 11.334], [3.86, 7.822, 11.349], [2.778, 10.134, 8.322], [0.836, 8.618, 11.489], [1.266, 2.675, 8.212], [3.678, 4.028, 8.523], [6.469, 0.862, 6.826], [4.167, 6.267, 11.7], [6.507, 8.454, 12.772], [10.118, 5.093, 18.296], [7.447, 4.266, 8.086], [7.717, 10.283, 6.77], [4.834, 8.659, 7.535], [3.55, 8.438, 5.242], [7.391, 0.672, 9.593], [1.484, 5.181, 6.932], [7.299, 7.582, 7.52], [1.808, 2.706, 12.571], [7.796, 9.602, 9.251], [2.508, 8.568, 14.774], [5.354, 0.035, 5.901], [2.59, 0.405, 13.194], [2.321, 7.546, 5.864], [6.335, 7.145, 13.696], [4.679, 7.631, 15.767], [3.635, 4.328, 22.707], [6.08, 7.823, 22.754], [9.933, 10.476, 18.166], [6.4, 6.071, 20.942], [7.517, 0.823, 21.222], [8.694, 2.513, 17.372], [3.679, 6.068, 20.746], [2.388, 0.525, 19.03], [10.441, 7.713, 18.032], [8.934, 9.57, 20.745], [7.518, 4.322, 21.228], [8.888, 7.823, 22.703], [3.634, 0.824, 22.697], [2.268, 7.82, 21.224], [6.075, 0.818, 22.747], [3.033, 2.507, 18.448], [7.467, 0.822, 19.107], [2.155, 4.311, 19.117], [4.439, 9.865, 18.713], [8.623, 5.688, 12.402], [8.882, 0.825, 22.699], [0.931, 10.172, 16.147], [1.438, 6.117, 18.19], [10.182, 6.07, 22.331], [2.161, 7.829, 19.124], [2.269, 4.322, 21.228], [4.933, 9.569, 22.326], [6.399, 2.573, 20.94], [1.154, 9.571, 20.944], [1.15, 9.418, 18.096], [5.197, 5.051, 15.51], [6.079, 4.318, 22.758], [5.395, 4.067, 12.351], [8.927, 2.576, 20.746], [4.931, 6.069, 22.334], [2.265, 0.823, 21.227], [3.678, 2.579, 20.748], [9.748, 3.223, 18.82], [7.52, 7.82, 21.228], [6.395, 0.335, 15.322], [1.15, 6.07, 20.937], [5.071, 7.922, 19.01], [6.081, 9.877, 17.314], [3.365, 5.96, 17.436], [6.554, 2.495, 18.334], [8.886, 4.328, 22.704], [3.682, 9.568, 20.742], [1.148, 2.571, 20.937], [7.765, 7.974, 19.138], [1.292, 6.114, 16.158], [4.92, 3.848, 18.605], [0.757, 2.343, 17.769], [10.08, 1.22, 16.427], [3.183, 9.28, 17.235], [10.181, 9.57, 22.333], [8.661, 6.58, 18.084], [0.83, 7.819, 22.754], [0.824, 0.823, 22.756], [4.93, 2.571, 22.333], [7.696, 4.075, 19.163], [0.829, 4.319, 22.754], [3.382, 2.603, 16.565], [3.638, 7.822, 22.696], [7.997, 9.676, 17.963], [10.18, 2.572, 22.331], [4.684, 3.15, 15.207], [4.48, 10.315, 15.233], [6.766, 6.474, 15.474], [6.404, 9.57, 20.934], [8.928, 6.073, 20.746], [6.116, 2.316, 12.298], [4.334, 1.831, 11.817], [7.684, 3.175, 13.017], [7.707, 8.08, 11.718], [5.039, 5.94, 18.757], [1.376, 10.094, 14.179], [8.056, 5.118, 14.872], [6.788, 5.853, 17.523], [3.042, 4.225, 14.45], [4.825, 1.32, 18.721], [8.105, 7.736, 16.524], [3.083, 6.045, 15.17], [8.329, 0.172, 16.128]]}, "structure_after_r2SCAN": {"cell_angstrom": [10.5, 10.5, 28.0], "elements": "Si Si O O Si O O Si O Si Si Si O O O O Si Si O O O O Si O O O O O Si O Si O O O O O Si O Si O Si O O O O O O O O O Si O Si Si Si Si O Si O O O O O Si Si O O O O O O Si O O O O O O Hf O O O O O Hf O O Hf O Hf O O Hf O O O Hf Hf O Hf Hf O O Hf O O O O Hf Hf O Hf Hf Hf O O O O Hf O O O O O O O Hf O Hf Hf O O Hf O O O O Hf Hf Hf O Hf O O Ti O O O Pa Ti O O O O O Pa O", "tags": "1001111011100101110100101010010110101001110001111110100011100001001110101122122121122222211111211212222112122221212111122211111121222121212111221111111111111", "positions_angstrom": [[0.323, 2.462, 12.945], [10.06, 7.42, 6.341], [2.42, 7.739, 7.479], [6.984, 9.634, 13.575], [3.921, 8.904, 15.531], [0.324, 3.31, 9.415], [6.298, 5.356, 10.295], [6.4, 3.985, 6.887], [6.906, 1.029, 11.024], [2.859, 1.522, 11.884], [8.628, 4.401, 13.39], [7.18, 6.887, 6.034], [9.618, 8.591, 7.392], [5.169, 8.664, 11.864], [2.889, 2.609, 8.403], [3.802, 7.98, 9.718], [9.547, 2.612, 10.173], [7.68, 4.907, 9.567], [6.654, 5.325, 5.944], [10.0, 2.003, 11.615], [2.307, 5.9, 5.683], [6.117, 7.909, 5.304], [4.978, 4.968, 11.153], [0.992, 3.598, 6.877], [4.052, 4.229, 10.061], [8.722, 7.001, 5.475], [10.155, 3.792, 13.578], [6.251, 1.048, 8.451], [8.091, 9.01, 7.757], [6.258, 2.189, 16.16], [3.432, 8.661, 8.329], [2.178, 0.942, 10.549], [0.323, 1.32, 14.172], [0.709, 1.144, 8.325], [8.393, 3.723, 10.4], [4.889, 4.062, 7.457], [8.876, 6.817, 11.249], [2.571, 5.163, 8.158], [4.986, 8.916, 5.929], [2.417, 8.164, 11.811], [1.584, 0.151, 9.288], [0.412, 9.386, 12.755], [0.806, 8.001, 5.437], [0.138, 6.085, 7.102], [6.625, 2.439, 6.306], [5.71, 1.677, 13.821], [8.806, 1.466, 9.302], [8.618, 6.218, 9.746], [0.812, 9.4, 9.999], [10.42, 7.313, 11.267], [3.919, 7.809, 11.298], [2.778, 10.134, 8.322], [0.885, 8.579, 11.405], [1.266, 2.675, 8.212], [3.678, 4.028, 8.523], [6.469, 0.862, 6.826], [4.16, 6.257, 11.743], [6.632, 8.397, 12.603], [10.212, 4.98, 18.008], [7.447, 4.266, 8.086], [7.717, 10.283, 6.77], [4.834, 8.659, 7.535], [3.55, 8.438, 5.242], [7.419, 0.649, 9.547], [1.484, 5.181, 6.932], [7.299, 7.582, 7.52], [1.85, 2.687, 12.438], [7.8, 9.58, 9.248], [2.648, 8.468, 14.592], [5.354, 0.035, 5.901], [2.717, 0.408, 13.107], [2.321, 7.546, 5.864], [6.449, 7.059, 13.479], [4.829, 7.558, 15.579], [3.728, 4.216, 22.44], [6.173, 7.71, 22.488], [10.05, 10.371, 17.944], [6.493, 5.958, 20.676], [7.61, 0.71, 20.956], [8.805, 2.406, 17.135], [3.772, 5.955, 20.48], [2.484, 0.426, 18.786], [10.527, 7.606, 17.78], [9.027, 9.458, 20.479], [7.611, 4.209, 20.962], [8.981, 7.711, 22.437], [3.727, 0.711, 22.431], [2.362, 7.707, 20.958], [6.168, 0.706, 22.481], [3.136, 2.41, 18.18], [7.567, 0.719, 18.85], [2.279, 4.235, 18.842], [4.585, 9.767, 18.483], [8.736, 5.629, 12.329], [8.975, 0.712, 22.432], [1.059, 10.081, 15.947], [1.503, 6.02, 17.871], [10.275, 5.958, 22.065], [2.257, 7.697, 18.859], [2.362, 4.21, 20.962], [5.026, 9.456, 22.059], [6.492, 2.46, 20.674], [1.247, 9.459, 20.678], [1.266, 9.318, 17.888], [5.257, 5.013, 15.296], [6.172, 4.205, 22.491], [5.358, 4.039, 12.396], [9.02, 2.464, 20.48], [5.024, 5.957, 22.067], [2.358, 0.71, 20.96], [3.771, 2.466, 20.481], [9.855, 3.123, 18.572], [7.613, 7.708, 20.961], [6.504, 0.268, 15.131], [1.243, 5.958, 20.671], [5.164, 7.8, 18.768], [6.201, 9.773, 17.094], [3.423, 5.88, 17.099], [6.659, 2.402, 18.079], [8.979, 4.216, 22.437], [3.775, 9.456, 20.475], [1.242, 2.459, 20.67], [7.876, 7.862, 18.898], [1.362, 6.072, 15.853], [5.016, 3.76, 18.339], [0.868, 2.254, 17.531], [10.181, 1.122, 16.208], [3.31, 9.2, 17.032], [10.274, 9.458, 22.067], [8.745, 6.462, 17.842], [0.923, 7.706, 22.487], [0.918, 0.71, 22.489], [5.024, 2.459, 22.066], [7.809, 3.977, 18.902], [0.922, 4.206, 22.488], [3.512, 2.478, 16.31], [3.731, 7.709, 22.43], [8.133, 9.554, 17.721], [10.273, 2.459, 22.064], [4.777, 3.114, 14.951], [4.605, 10.222, 15.033], [6.823, 6.444, 15.285], [6.498, 9.457, 20.668], [9.021, 5.96, 20.479], [6.165, 2.286, 12.172], [4.379, 1.847, 11.612], [7.696, 3.156, 12.954], [7.854, 8.036, 11.581], [5.071, 5.838, 18.488], [1.5, 10.017, 14.031], [8.144, 5.073, 14.79], [6.85, 5.79, 17.324], [3.092, 4.159, 14.29], [4.932, 1.229, 18.461], [8.19, 7.677, 16.312], [3.172, 6.015, 14.89], [8.441, 0.08, 15.91]]}, "run_times": ["melt and quench of 2 cells with the learned potential PET-MAD, 64 runs (157 atoms): 2,881 to 5,072 s each on 4 vCPUs (AMD EPYC, Intel Xeon).", "r²SCAN relaxation, 128 runs (157 atoms): 194 to 1,286 s each on 16 vCPUs (AMD EPYC, Intel Xeon).", "HSE06 single point, 4 runs (157 atoms): 409 to 692 s each on 16 vCPUs (AMD EPYC)."]}